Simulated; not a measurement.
{"formula": "Fr2RbAlCl6", "space_group": "Fm-3m", "property": "refractive index and optical absorption", "method": {"name": "r²SCAN+rVV10 by independent particles, moved to HSE06's gap, without excitons, local fields, phonons or spin–orbit coupling", "program": "dft", "known_error": "In our tests on 54 crystals with direct gaps over 1.2 eV, it missed the refractive index measured below the gap by 3% on average, while Abbe numbers were about a quarter too high, and absorption near the edge was often only half the measured."}, "notes": ["The onsets rest on HSE06's gap, which is too narrow in such halides, and leave out excitons, which lower a real edge and so take back part of that error. In our tests on five, that gap lay from 1.5 eV under the measured edge of absorption to 0.3 above it.", "The remaining notes are on the crystal's structure and ground state.", "Nearly all the compounds of Fr from which the hull is built are copies of like elements' compounds, so a missing competing phase is likelier than usual.", "The gap of a halide in r²SCAN+rVV10 is typically 25 to 35% too narrow, by our tests."], "values": {"refractive_index_at_long_wavelengths": 1.68, "electronic_permittivity": 2.83, "refractive_index_at_589_nm": 1.7, "abbe_number": 51, "onset_of_direct_absorption_at_1_per_μm_eV": 6.45, "onset_above_band_gap_eV": 0.39, "onset_of_direct_absorption_at_10_per_μm_eV": 7.27, "direct_absorption_at_589_nm_per_μm": 0, "efficiency_of_an_ideal_solar_cell_0.5_μm_thick_by_direct_absorption_percent": 0.0}, "structure": {"cell": {"a": 10.78}, "sites": [["Fr", "8c", 0.25, 0.25, 0.25], ["Rb", "4a", 0, 0, 0], ["Al", "4b", 0.5, 0.5, 0.5], ["Cl", "24e", 0.2839, 0, 0]], "relaxed_in": "r²SCAN+rVV10", "starting_structure": "a guess, made by putting other elements into another crystal's structure, with its cell estimated from like compounds, by learned potentials and a fit to DFT's volumes"}, "ground_state": {"method": "r²SCAN+rVV10", "program": "dft", "energy_above_hull_meV_per_atom": 4, "magnetic_order": "none"}, "notes_on_the_results": {"notes": ["Every transition is moved up by 0.70 eV, which makes the least direct gap 6.06 eV, as in HSE06. That is also its band gap.", "The transition across r²SCAN+rVV10's least direct gap, at Γ, is forbidden or nearly so: its Kane energy 2|p|²/m is under 0.01 eV. The first transition at that point whose mean Kane energy is 1 eV or more lies 0.39 eV higher.", "Direct absorption that is under 1 per μm, but can still matter in a thick piece, begins at the least direct gap of 6.06 eV.", "Up to 13 eV, the mean ε₂, smoothed by 0.1 eV, has peaks of 3.8 at 8.8 eV, 5.4 at 9.8 eV and 4.0 at 11.7 eV."]}, "run_times": {"this_property": ["HSE06 single point with band energies (10 atoms, 16 k-points, bands at 2 k-points): 13 s on 16 vCPUs (Intel Xeon).", "r²SCAN+rVV10 single point with independent-particle optics, 2 runs (10 atoms, 4×4×4 k-mesh): 34 s (1 k-point for the optics, 30 empty bands) and 3.1 min (55 empty bands, k·p interpolation between the k-points) on 4 vCPUs (Intel Xeon).", "Together these used 18 vCPU-minutes."]}}